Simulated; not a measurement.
{"formula": "V5Si3", "space_group": "I4/mcm", "property": "orbital make-up of the electronic states", "method": {"name": "r²SCAN, with Löwdin's projections of the states", "program": "our DFT code", "known_error": "In our tests on 61 crystals, our DFT code and VASP agreed within 0.05 eV on a centre and 1 point on a share nine times in ten, but another choice of orbitals often changes a share by 10 to 60% of itself, and typically moves a centre by 0.1 eV, or by 0.3 for an early metal's d and 0.7 for a metal's p."}, "notes": ["Our DFT code projects the states on free atoms' orbitals, made orthogonal by Löwdin's method, and our own script averages over energy, so counts and shares are approximate.", "A shell's centre is the mean energy of the middle 80% of its filled states, over all its element's atoms, and its marks are the means around their 10% and 90% points. Its count includes its share of the bonds, so a formally empty shell has one too.", "Energies are from the Fermi level, and states are counted down to −17 eV. A shell may have gaps between its marks, so its centre is a mean and needn't be a level. Weight in a distant band can pull a mark far out, and the centre too.", "Densities of states are of both spins, and are converged to about 5%, except beside narrow peaks and in dips. Those at the Fermi level are averaged over about 0.1 eV, so beside a steep edge they take in its tail.", "The rest of the states lies in shells that aren't named, such as most elements' outer s, or in no orbital, as between the atoms. Most metals' empty p shells aren't projected on, so their neighbours' counts and shares take in part of that weight."], "values": {"filled_shells": {"V 3d": {"electrons_per_atom": 4.1, "centre_eV": -1.81, "lower_mark_eV": -4.6, "upper_mark_eV": -0.3}, "Si 3p": {"electrons_per_atom": 3.1, "centre_eV": -3.74, "lower_mark_eV": -6.8, "upper_mark_eV": -1.8}}, "states_at_the_fermi_level_per_eV_per_atom": 0.58, "mean_states_per_eV_per_atom_in_ranges_from_the_fermi_level": {"−1.5 to 0 eV": 0.94, "−0.3 to 0 eV": 0.9, "0 to 0.3 eV": 0.48, "0 to 1.5 eV": 0.83}, "shares_at_the_fermi_level_percent": {"V 3d": 86, "Si 3p": 5, "the rest": 8}, "states_at_the_fermi_level_per_eV_per_atom_of_its_element": {"V 3d": 0.8, "Si 3p": 0.081}}, "structure": {"cell": {"a": 9.35, "c": 4.697}, "sites": [["V", "4b", 0, 0.5, 0.25], ["V", "16k", 0.0745, 0.2246, 0], ["Si", "4a", 0, 0, 0.25], ["Si", "8h", 0.1659, 0.6659, 0]], "relaxed_in": "r²SCAN", "starting_structure": "a measured one from the Crystallography Open Database"}, "ground_state": {"method": "r²SCAN", "program": "our DFT code", "energy_above_hull_meV_per_atom": 0, "magnetic_order": "none"}, "notes_on_the_results": {"notes": ["Within 1.5 eV of the Fermi level the density of states, per eV and atom and averaged over about 0.1 eV, is highest (1.28) at −1.25 eV. It stays above half of that from −1.53 to −0.03 eV. Within 1.5 eV of the Fermi level it is lowest (0.49) at +0.15 eV."]}, "run_times": {"this_property": ["Our DFT code, r²SCAN single point with density of states (16 atoms, 9×9×9 k-mesh, 16×16×16 k-mesh for the density of states): 86 s on 16 vCPUs (AMD EPYC)."]}}